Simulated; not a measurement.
{"formula": "Ta2FeRh9", "space_group": "P4/mmm", "property": "Bader charges", "method": {"name": "r²SCAN, with Bader's analysis of the density", "program": "our DFT code", "known_error": "In our tests on over 100 crystals, our DFT code's and VASP's mean charges of an element differed by 0.01 e in the median, and by about 0.3 e at most, in perchlorates, where our DFT code's match a calculation with all the electrons."}, "notes": ["Sites are numbered by element in the order of the structure's list, and are given only where an element's atoms differ by 0.05 e or more.", "A Bader charge is not an oxidation state: in a salt it's usually smaller, and in an alloy it also counts how the atoms share the space.", "Our own script averages the atoms' charges, and gives any maximum of the density on a bond between two like atoms of a non-metal or metalloid to those atoms.", "Electrons between the atoms, as in an electride, count as an atom's unless the density has a maximum there.", "The values leave out spin–orbit coupling.", "The remaining notes are on the crystal's structure and ground state.", "r²SCAN puts the magnetic metals Cr, Fe and Co too low in energy beside many of their compounds, so one that has been made can seem unstable, most of all where that element is among its competing phases.", "r²SCAN can give a metal moments that are too large, or that the real one lacks, and can choose the wrong order."], "caution": "The crystal's structure or ground state is in some doubt; see the notes after the results.", "values": {"mean_charges_e": {"Ta": 1.61, "Fe": 0.77, "Rh": -0.44}, "charges_of_unlike_sites_e": {"Rh1": -0.29, "Rh2": -0.51, "Rh3": -0.51, "Rh4": -0.41}, "mean_basin_volumes_Å3": {"Ta": 12.0, "Fe": 10.2, "Rh": 15.1}}, "structure": {"cell": {"a": 3.844, "c": 11.478}, "sites": [["Ta", "2g", 0, 0, 0.3292], ["Fe", "1a", 0, 0, 0], ["Rh", "1c", 0.5, 0.5, 0], ["Rh", "2e", 0, 0.5, 0.5], ["Rh", "2h", 0.5, 0.5, 0.3324], ["Rh", "4i", 0, 0.5, 0.1637]], "relaxed_in": "r²SCAN", "starting_structure": "a calculated one from the Alexandria database"}, "ground_state": {"method": "r²SCAN", "program": "our DFT code", "energy_above_hull_meV_per_atom": 11, "magnetic_order": "ferromagnetic", "kind_of_order_is_decided_in_this_method": false}, "notes_on_the_results": {"notes": ["The remaining notes are on the crystal's structure and ground state.", "The magnetic order is undecided, since the lowest states are too close to rank with confidence."]}, "run_times": {"this_property": ["Our DFT code, r²SCAN single point with Bader charges (12 atoms, 648 k-points, spin-polarised): 32 s on 16 vCPUs (AMD EPYC)."]}}